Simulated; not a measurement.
{"formula": "SrMg2Bi2", "space_group": "P-3m1", "property": "spin–orbit splittings at the band edges", "method": {"name": "r²SCAN with spin–orbit coupling", "program": "dft", "known_error": "In our tests on 11 semiconductors with no atom heavier than tellurium, r²SCAN's split-off energies were typically 5% under the measured ones (in Carrier and Wei, arXiv:cond-mat/0403409), while its gaps are usually too narrow, and its spin splittings have had only one test against measurement (Sakano et al., arXiv:1205.3005)."}, "notes": ["The bands, and so the gap, were made self-consistent with spin–orbit coupling, with no atom moved.", "The crystal has an inversion, which with time reversal keeps every level twofold, so no band's spins are split.", "The remaining notes are on the crystal's structure and ground state.", "The ground state's two gaps alone don't show whether spin–orbit coupling has inverted the bands.", "Without spin–orbit coupling, the gap in r²SCAN+rVV10 of a compound of Pb, Bi or Po can be far wider than the real one, as it is in PbTe and Bi₂Te₃.", "With spin–orbit coupling a gap in r²SCAN+rVV10 is usually too narrow, unless the bands are inverted, so it needn't be nearer the real one than the gap without."], "caution": "Some of these results are doubtful; see the notes after them.", "structure": {"cell": {"a": 4.798, "c": 7.936}, "sites": [["Sr", "1a", 0, 0, 0], ["Mg", "2d", "1/3", "2/3", 0.3743], ["Bi", "2d", "1/3", "2/3", 0.7467]], "relaxed_in": "r²SCAN+rVV10", "starting_structure": "a calculated one from the Materials Project"}, "values": {"r²SCAN_gap_without_the_coupling_eV": 1.17, "r²SCAN_gap_with_the_coupling_eV": 0.59, "valence_top_at": "Γ", "conduction_bottom_at": "Γ", "valence_spin_splitting_meV": 0, "valence_spin_splitting_coefficient_α_eV_Å": 0, "conduction_spin_splitting_meV": 0, "conduction_spin_splitting_coefficient_α_eV_Å": 0}, "ground_state": {"method": "r²SCAN+rVV10", "program": "dft", "energy_above_hull_meV_per_atom": 0, "magnetic_order": "none"}, "notes_on_the_results": {"notes": ["In so narrow a gap the coupling may have inverted the bands, which this calculation doesn't check.", "Without the coupling, the valence edge at Γ has three levels within 11 meV. With it, the second pair of levels there lies 7.4 meV lower than the first, and the third 1.22 eV lower. The closest fit to one threefold level has a split-off energy of 1.22 eV. That doesn't count as a value, since without the coupling another level lies 1.06 eV lower, and the coupling here may be strong enough to mingle the two.", "Without the coupling, the conduction edge isn't a threefold level that lies clear of the other bands, so it gets no split-off energy."]}, "run_times": {"this_property": ["r²SCAN single point, 2 runs (5 atoms): 1 s (75 k-points) and 3 s (288 k-points) on 4 vCPUs (AMD EPYC).", "r²SCAN single point with band energies, 2 runs (5 atoms, 75 k-points): 4 s (bands at 19 k-points) and 10 s (bands at 68 k-points) on 4 vCPUs (Intel Xeon).", "r²SCAN+SOC single point with band energies (5 atoms, 75 k-points, with a search for the band edges): 27 s on 16 vCPUs (AMD EPYC).", "Together these used 8.4 vCPU-minutes."]}}